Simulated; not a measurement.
{"material": "ScZn₁₂ on Si(110)", "family": "metallic compounds on silicon and germanium", "design": {"semiconductor": "Si", "face": "(110)", "contact": "ScZn12"}, "name": "ScZn₁₂ on Si(110)", "semiconductor": "Si", "semiconductor_face": "(110)", "contact": "ScZn12", "contact_structure": "relaxed from COD 1527690", "contact_space_group": "I4/mmm", "spin": "none, so any magnetic order is left out", "terminating_element": null, "segregated_element": null, "method": "Periodic cells of alternating semiconductor and contact, each with two interfaces and its own orientation of the contact, which takes the strain. The learned potential PET-MAD chose each cell's endings and arrangement. Our DFT code then relaxed all but the semiconductor's middle in r²SCAN (PAW, 480 eV). A barrier joins r²SCAN's Fermi level to the bulk's HSE06 band edges through the electrostatic potential in that middle, with spin–orbit coupling in the valence edge. It and the interface energy are means of the cell's two interfaces. The interface energy is against the bulk semiconductor and the strained contact, whose strain energy is the learned potential's, at the chemical potentials given, which are in the middle of any range that is left free, and against the pure element for any added atoms. That with no reservoir has each cell at the potentials that favour it least, of those that the two crystals allow. A relaxation has settled once its forces are under 0.12 eV/Å and the next step promises under 0.03 eV, or once they are under 0.35 eV/Å and two steps have gained under 0.03 eV.", "check_against_measurements": {"summary": "This method failed its comparison with measurements on such contacts. Against published barriers of 12 compound contacts on Si and Ge, half of them sputtered nitrides and most with one reading, it was 0.30 eV off (root mean square). The difference between two contacts was 0.36 eV off, which is worse than the 0.26 eV of predicting none, and had the right sign in only 7 of 18 pairs that differ by 0.2 eV or more. Three of the nitrides, including the worst miss, had an amorphous layer at the interface, which the calculation lacks, but it fails without them too. SiGe and interface energies are unchecked. So these values are this method's, and aren't known to be a real contact's.", "properties": {}}, "notes": ["every interface is clean and at 0 K; the search lets the outer 3 to 4 Å of each crystal mix, which for a reactive metal can take up most or all of the contact, as that may be only 11 Å thick", "the search is short and can miss the lowest arrangement, and the barriers have no image lowering or band bending", "the k-mesh is shifted to leave out the zone's centre, so states at a band's very edge aren't sampled; a negative barrier means that the Fermi level lies in the band, and its size is rough", "VASP supplied the band edges' small steps from the k-mesh to the true extrema, and the spin–orbit shift"], "electron_barrier_eV": 0.44, "hole_barrier_eV": 0.68, "hse06_band_gap_eV": 1.12, "interface_energy_J_per_m2": 0.78, "interface_energy_with_no_reservoir_J_per_m2": 1.1, "values_are": "means over the cells", "cells_without_a_result": 0, "barrier_standard_error_eV": 0.1, "barrier_standard_error_is": "from the 0.14 eV by which such a contact's cells usually scatter", "chemical_potentials_against_the_elements_eV": {"Si": 0.0, "Sc": -1.1, "Zn": -0.09}, "cells": [{"contact_face": "(101)", "contact_strains_percent": [0.6, -4.4], "area_angstrom2": 83.7, "formula": "Sc8Si104Zn78", "electron_barrier_eV": 0.53, "hole_barrier_eV": 0.59, "interface_energy_J_per_m2": 0.82, "k_mesh": [4, 2, 1], "largest_force_eV_per_angstrom": 0.044, "relaxation_settled": true, "thickest_mixed_layer_angstrom": 0.0, "contact_atoms": 86, "contact_atoms_over_3.6_angstrom_from_the_semiconductors": 64, "structure_from_the_learned_potential": {"lattice_angstrom": [[3.846, 5.44, 0.0], [-11.539, 5.44, 0.0], [-2.47, 4.031, 40.267]], "species": ["Zn", "Zn", "Zn", "Zn", "Zn", "Zn", "Zn", "Zn", "Zn", "Zn", "Zn", "Zn", "Zn", "Zn", "Zn", "Zn", "Zn", "Zn", "Zn", "Sc", "Zn", "Sc", "Zn", "Zn", "Zn", "Si", "Si", "Si", "Si", "Si", "Si", "Si", "Si", "Si", "Si", "Si", "Si", "Si", "Si", "Si", "Si", "Si", "Si", "Si", "Si", "Si", "Si", "Si", "Si", "Si", "Si", "Si", "Si", "Si", "Si", "Si", "Si", "Si", "Si", "Si", "Si", "Si", "Si", "Si", "Si", "Si", "Si", "Si", "Si", "Si", "Si", "Si", "Si", "Si", "Si", "Si", "Si", "Si", "Si", "Si", "Si", "Si", "Si", "Si", "Si", "Si", "Si", "Si", "Si", "Si", "Si", "Si", "Si", "Si", "Si", "Si", "Si", "Si", "Si", "Si", "Si", "Si", "Si", "Si", "Si", "Si", "Si", "Si", "Si", "Si", "Si", "Si", "Si", "Si", "Si", "Si", "Si", "Si", "Si", "Si", "Si", "Si", "Si", "Si", "Si", "Si", "Si", "Si", "Si", "Zn", "Zn", "Zn", "Sc", "Zn", "Sc", "Zn", "Zn", "Zn", "Zn", "Zn", "Zn", "Zn", "Zn", "Zn", "Zn", "Zn", "Zn", "Zn", "Zn", "Zn", "Zn", "Zn", "Zn", "Zn", "Zn", "Zn", "Sc", "Sc", "Zn", "Zn", "Zn", "Zn", "Zn", "Zn", "Zn", "Zn", "Zn", "Zn", "Zn", "Zn", "Zn", "Zn", "Zn", "Zn", "Zn", "Zn", "Zn", "Zn", "Zn", "Zn", "Zn", "Zn", "Sc", "Sc", "Zn", "Zn", "Zn", "Zn", "Zn", "Zn"], "cartesian_positions_angstrom": [[0.54, 2.545, -16.683], [-5.25, 5.225, -16.685], [-1.06, 6.465, -16.488], [-6.761, 9.18, -16.354], [-6.512, 3.195, -15.703], [-7.275, 6.306, -15.674], [-0.783, 0.558, -15.666], [0.837, 4.901, -15.64], [-4.892, 7.514, -15.664], [-9.722, 6.082, -15.642], [-1.474, 3.71, -15.572], [-3.929, 3.33, -15.591], [-3.134, 5.767, -15.2], [-8.866, 8.517, -15.094], [-8.4, 4.167, -14.357], [-2.612, 1.82, -14.047], [-6.543, 7.83, -13.83], [-1.362, 7.539, -13.851], [-7.032, 10.362, -13.763], [0.23, 2.404, -13.66], [-0.539, 5.24, -13.582], [-5.633, 5.108, -13.541], [2.064, 4.929, -13.288], [-8.669, 6.395, -13.185], [-2.954, 6.022, -12.751], [-1.943, 2.621, -11.708], [-7.77, 4.246, -11.679], [-5.715, 8.106, -11.599], [-5.856, 2.827, -11.6], [0.017, 4.028, -11.526], [-9.515, 8.04, -11.519], [-7.662, 9.529, -11.522], [-3.801, 4.114, -11.502], [-1.92, 1.359, -9.696], [-0.002, 5.447, -9.65], [-1.926, 6.848, -9.659], [-7.69, 5.453, -9.637], [-5.75, 6.792, -9.634], [-11.53, 5.462, -9.612], [-3.828, 5.438, -9.568], [-9.604, 6.798, -9.544], [-1.922, 2.706, -7.732], [-5.763, 8.162, -7.709], [-7.682, 4.079, -7.714], [-0.012, 4.089, -7.706], [-7.685, 9.528, -7.694], [-5.753, 2.733, -7.699], [1.924, 2.745, -7.664], [-3.825, 4.082, -7.66], [-5.766, 6.802, -5.777], [-1.918, 6.804, -5.774], [-9.613, 6.804, -5.761], [-1.919, 1.362, -5.785], [-7.69, 5.438, -5.779], [-3.84, 5.447, -5.754], [-11.535, 5.443, -5.767], [-0.001, 5.441, -5.773], [-7.693, 4.08, -3.846], [-3.846, 4.08, -3.846], [-7.693, 9.519, -3.846], [0.0, 4.08, -3.846], [-5.77, 8.159, -3.846], [-5.77, 2.72, -3.846], [-9.616, 8.159, -3.846], [-1.923, 2.72, -3.846], [-5.77, 6.8, -1.923], [-1.923, 6.8, -1.923], [-9.616, 6.8, -1.923], [-1.923, 1.36, -1.923], [-7.693, 5.44, -1.923], [-3.846, 5.44, -1.923], [-11.539, 5.44, -1.923], [0.0, 5.44, -1.923], [-7.693, 4.08, 0.0], [-3.846, 4.08, 0.0], [-7.693, 9.519, 0.0], [0.0, 4.08, 0.0], [-5.77, 8.159, 0.0], [-5.77, 2.72, 0.0], [-9.616, 8.159, 0.0], [-1.923, 2.72, 0.0], [-5.77, 6.8, 1.923], [-1.923, 6.8, 1.923], [-9.616, 6.8, 1.923], [-1.923, 1.36, 1.923], [-7.693, 5.44, 1.923], [-3.846, 5.44, 1.923], [-11.539, 5.44, 1.923], [0.0, 5.44, 1.923], [-7.693, 4.08, 3.846], [-3.846, 4.08, 3.846], [-7.693, 9.519, 3.846], [0.0, 4.08, 3.846], [-5.77, 8.159, 3.846], [-5.77, 2.72, 3.846], [-9.616, 8.159, 3.846], [-1.923, 2.72, 3.846], [-5.769, 6.798, 5.775], [-1.931, 6.793, 5.754], [-9.621, 6.796, 5.767], [-1.927, 1.36, 5.778], [-7.697, 5.438, 5.785], [-3.852, 5.434, 5.774], [-11.543, 5.436, 5.762], [-0.004, 5.437, 5.776], [-7.693, 9.494, 7.665], [-5.793, 2.717, 7.66], [-3.866, 4.067, 7.699], [1.915, 2.712, 7.694], [-0.007, 4.077, 7.708], [-1.936, 2.722, 7.71], [-5.757, 8.152, 7.708], [-7.694, 4.096, 7.734], [-7.705, 10.883, 9.543], [-1.945, 6.8, 9.569], [-9.628, 6.782, 9.614], [-0.022, 5.45, 9.629], [-1.928, 1.347, 9.63], [-3.848, 5.394, 9.658], [-5.772, 6.792, 9.65], [-7.701, 5.442, 9.699], [-1.971, 8.12, 11.504], [1.889, 2.72, 11.519], [-7.796, 9.643, 11.521], [-5.786, 8.209, 11.526], [-3.763, 3.966, 11.591], [-0.061, 4.139, 11.596], [-1.845, 2.551, 11.672], [-7.674, 4.174, 11.708], [-2.808, 6.198, 12.739], [2.871, 5.855, 13.177], [-7.84, 7.322, 13.284], [-0.139, 7.14, 13.542], [-5.229, 6.998, 13.584], [-6.009, 9.839, 13.661], [1.249, 1.871, 13.748], [-4.421, 4.694, 13.837], [0.768, 4.407, 13.828], [-7.017, 4.987, 14.046], [-1.223, 2.631, 14.371], [-8.445, 9.165, 15.093], [-2.65, 6.482, 15.185], [-5.697, 3.473, 15.586], [-0.895, 4.741, 15.649], [0.098, 0.716, 15.636], [-4.304, 8.534, 15.572], [-6.616, 7.346, 15.634], [-8.846, 6.25, 15.654], [-3.117, 3.613, 15.698], [1.496, 5.934, 15.672], [0.976, 3.064, 16.335], [-4.724, 5.78, 16.473], [-0.531, 7.019, 16.682], [-6.314, 9.7, 16.682], [-8.067, 7.888, 17.729], [-2.274, 5.178, 17.826], [-1.537, 2.346, 17.923], [-7.312, 5.072, 17.908], [-10.216, 6.429, 17.885], [-4.475, 3.696, 17.914], [0.372, 5.065, 17.889], [-5.408, 7.798, 17.901], [2.948, 4.93, 17.811], [-2.854, 7.664, 17.755], [1.211, 3.127, 19.197], [-4.58, 5.839, 19.24], [-0.197, 7.08, 19.482], [-5.956, 9.819, 19.481], [-0.707, 4.492, 20.122], [-6.476, 7.244, 20.113], [-3.172, 4.051, 20.15], [-8.924, 6.787, 20.115], [1.643, 5.416, 20.132], [-4.127, 8.136, 20.138], [0.148, 0.903, 20.138], [-5.621, 3.591, 20.147], [-2.288, 6.458, 20.777], [-8.048, 9.197, 20.773], [-1.768, 2.269, 21.062], [-7.515, 4.997, 21.022], [-5.391, 8.611, 22.518], [0.342, 5.905, 22.452], [0.989, 3.051, 22.336], [-4.775, 5.768, 22.352], [-7.622, 7.141, 22.347], [-1.88, 4.409, 22.376], [2.916, 5.768, 22.372], [-2.838, 8.476, 22.364], [-9.826, 5.655, 22.429], [-4.029, 2.949, 22.53]]}, "structure_relaxed_in_r2scan": {"lattice_angstrom": [[3.846, 5.44, 0.0], [-11.539, 5.44, 0.0], [-2.494, 4.072, 40.34]], "species": ["Zn", "Zn", "Zn", "Zn", "Zn", "Zn", "Zn", "Zn", "Zn", "Zn", "Zn", "Zn", "Zn", "Zn", "Zn", "Zn", "Zn", "Zn", "Zn", "Sc", "Zn", "Sc", "Zn", "Zn", "Zn", "Si", "Si", "Si", "Si", "Si", "Si", "Si", "Si", "Si", "Si", "Si", "Si", "Si", "Si", "Si", "Si", "Si", "Si", "Si", "Si", "Si", "Si", "Si", "Si", "Si", "Si", "Si", "Si", "Si", "Si", "Si", "Si", "Si", "Si", "Si", "Si", "Si", "Si", "Si", "Si", "Si", "Si", "Si", "Si", "Si", "Si", "Si", "Si", "Si", "Si", "Si", "Si", "Si", "Si", "Si", "Si", "Si", "Si", "Si", "Si", "Si", "Si", "Si", "Si", "Si", "Si", "Si", "Si", "Si", "Si", "Si", "Si", "Si", "Si", "Si", "Si", "Si", "Si", "Si", "Si", "Si", "Si", "Si", "Si", "Si", "Si", "Si", "Si", "Si", "Si", "Si", "Si", "Si", "Si", "Si", "Si", "Si", "Si", "Si", "Si", "Si", "Si", "Si", "Si", "Zn", "Zn", "Zn", "Sc", "Zn", "Sc", "Zn", "Zn", "Zn", "Zn", "Zn", "Zn", "Zn", "Zn", "Zn", "Zn", "Zn", "Zn", "Zn", "Zn", "Zn", "Zn", "Zn", "Zn", "Zn", "Zn", "Zn", "Sc", "Sc", "Zn", "Zn", "Zn", "Zn", "Zn", "Zn", "Zn", "Zn", "Zn", "Zn", "Zn", "Zn", "Zn", "Zn", "Zn", "Zn", "Zn", "Zn", "Zn", "Zn", "Zn", "Zn", "Zn", "Zn", "Sc", "Sc", "Zn", "Zn", "Zn", "Zn", "Zn", "Zn"], "cartesian_positions_angstrom": [[0.551, 2.529, -16.708], [-5.235, 5.192, -16.721], [-1.062, 6.437, -16.533], [-6.77, 9.162, -16.43], [-6.506, 3.155, -15.722], [-7.258, 6.301, -15.675], [-0.785, 0.547, -15.678], [0.822, 4.914, -15.67], [-4.899, 7.49, -15.684], [-9.721, 6.068, -15.654], [-1.462, 3.685, -15.577], [-3.922, 3.298, -15.614], [-3.116, 5.746, -15.209], [-8.856, 8.509, -15.102], [-8.407, 4.171, -14.407], [-2.603, 1.796, -14.04], [-6.51, 7.798, -13.812], [-1.353, 7.528, -13.829], [-7.02, 10.342, -13.756], [0.24, 2.392, -13.666], [-0.547, 5.218, -13.602], [-5.625, 5.055, -13.56], [2.067, 4.883, -13.335], [-8.689, 6.388, -13.178], [-2.932, 5.972, -12.758], [-1.952, 2.616, -11.695], [-7.793, 4.268, -11.663], [-5.725, 8.123, -11.569], [-5.862, 2.867, -11.601], [-0.007, 4.024, -11.522], [-9.523, 8.065, -11.5], [-7.669, 9.537, -11.498], [-3.808, 4.103, -11.475], [-1.932, 1.357, -9.686], [-0.012, 5.448, -9.647], [-1.929, 6.862, -9.665], [-7.702, 5.466, -9.618], [-5.756, 6.798, -9.615], [-11.538, 5.467, -9.596], [-3.825, 5.448, -9.557], [-9.615, 6.81, -9.533], [-1.93, 2.707, -7.728], [-5.766, 8.165, -7.701], [-7.683, 4.083, -7.711], [-0.024, 4.095, -7.706], [-7.689, 9.531, -7.688], [-5.753, 2.736, -7.702], [1.914, 2.754, -7.66], [-3.827, 4.091, -7.653], [-5.768, 6.808, -5.774], [-1.918, 6.808, -5.775], [-9.615, 6.806, -5.762], [-1.921, 1.362, -5.784], [-7.69, 5.44, -5.779], [-3.843, 5.452, -5.748], [-11.536, 5.442, -5.766], [-0.005, 5.441, -5.773], [-7.693, 4.08, -3.846], [-3.846, 4.08, -3.846], [-7.693, 9.519, -3.846], [0.0, 4.08, -3.846], [-5.77, 8.159, -3.846], [-5.77, 2.72, -3.846], [-9.616, 8.159, -3.846], [-1.923, 2.72, -3.846], [-5.77, 6.8, -1.923], [-1.923, 6.8, -1.923], [-9.616, 6.8, -1.923], [-1.923, 1.36, -1.923], [-7.693, 5.44, -1.923], [-3.846, 5.44, -1.923], [-11.539, 5.44, -1.923], [0.0, 5.44, -1.923], [-7.693, 4.08, 0.0], [-3.846, 4.08, 0.0], [-7.693, 9.519, 0.0], [0.0, 4.08, 0.0], [-5.77, 8.159, 0.0], [-5.77, 2.72, 0.0], [-9.616, 8.159, 0.0], [-1.923, 2.72, 0.0], [-5.77, 6.8, 1.923], [-1.923, 6.8, 1.923], [-9.616, 6.8, 1.923], [-1.923, 1.36, 1.923], [-7.693, 5.44, 1.923], [-3.846, 5.44, 1.923], [-11.539, 5.44, 1.923], [0.0, 5.44, 1.923], [-7.693, 4.08, 3.846], [-3.846, 4.08, 3.846], [-7.693, 9.519, 3.846], [0.0, 4.08, 3.846], [-5.77, 8.159, 3.846], [-5.77, 2.72, 3.846], [-9.616, 8.159, 3.846], [-1.923, 2.72, 3.846], [-5.765, 6.798, 5.771], [-1.927, 6.788, 5.746], [-9.62, 6.797, 5.764], [-1.926, 1.36, 5.777], [-7.696, 5.44, 5.781], [-3.852, 5.433, 5.771], [-11.54, 5.434, 5.759], [-0.001, 5.434, 5.77], [-7.684, 9.487, 7.655], [-5.791, 2.712, 7.648], [-3.864, 4.066, 7.697], [1.919, 2.712, 7.683], [-0.005, 4.076, 7.695], [-1.933, 2.72, 7.705], [-5.746, 8.147, 7.7], [-7.687, 4.095, 7.724], [-7.695, 10.87, 9.525], [-1.947, 6.792, 9.549], [-9.62, 6.774, 9.589], [-0.015, 5.446, 9.607], [-1.914, 1.335, 9.609], [-3.842, 5.379, 9.657], [-5.76, 6.791, 9.637], [-7.687, 5.444, 9.681], [-1.965, 8.136, 11.466], [1.894, 2.705, 11.488], [-7.79, 9.612, 11.489], [-5.764, 8.215, 11.51], [-3.756, 3.928, 11.587], [-0.051, 4.119, 11.556], [-1.824, 2.531, 11.653], [-7.666, 4.184, 11.688], [-2.835, 6.257, 12.739], [2.919, 5.848, 13.162], [-7.835, 7.355, 13.314], [-0.144, 7.173, 13.542], [-5.219, 7.015, 13.583], [-6.01, 9.841, 13.65], [1.251, 1.888, 13.738], [-4.421, 4.706, 13.811], [0.744, 4.432, 13.794], [-7.016, 5.005, 14.032], [-1.21, 2.619, 14.393], [-8.451, 9.162, 15.085], [-2.656, 6.487, 15.187], [-5.695, 3.488, 15.589], [-0.876, 4.745, 15.652], [0.104, 0.718, 15.631], [-4.306, 8.545, 15.553], [-6.592, 7.318, 15.645], [-8.833, 6.249, 15.656], [-3.112, 3.636, 15.698], [1.489, 5.928, 15.651], [0.994, 3.064, 16.393], [-4.71, 5.788, 16.5], [-0.533, 7.034, 16.695], [-6.316, 9.698, 16.686], [-8.057, 7.88, 17.744], [-2.279, 5.177, 17.837], [-1.552, 2.348, 17.921], [-7.322, 5.064, 17.932], [-10.223, 6.41, 17.899], [-4.486, 3.702, 17.931], [0.366, 5.082, 17.905], [-5.394, 7.818, 17.912], [2.936, 4.926, 17.808], [-2.857, 7.675, 17.76], [1.187, 3.123, 19.202], [-4.588, 5.843, 19.264], [-0.195, 7.088, 19.492], [-5.946, 9.828, 19.518], [-0.717, 4.511, 20.149], [-6.489, 7.256, 20.11], [-3.177, 4.05, 20.165], [-8.93, 6.801, 20.141], [1.64, 5.426, 20.151], [-4.131, 8.145, 20.154], [0.15, 0.899, 20.154], [-5.619, 3.593, 20.192], [-2.311, 6.463, 20.781], [-8.062, 9.203, 20.809], [-1.753, 2.29, 21.101], [-7.517, 5.009, 21.041], [-5.403, 8.618, 22.551], [0.341, 5.927, 22.497], [0.984, 3.068, 22.384], [-4.784, 5.791, 22.37], [-7.62, 7.154, 22.376], [-1.884, 4.448, 22.408], [2.911, 5.769, 22.399], [-2.863, 8.475, 22.395], [-9.828, 5.677, 22.47], [-4.048, 2.975, 22.568]]}}, {"contact_face": "(110)", "contact_strains_percent": [6.9, -5.8], "area_angstrom2": 62.8, "formula": "Sc8Si78Zn54", "electron_barrier_eV": 0.35, "hole_barrier_eV": 0.76, "interface_energy_J_per_m2": 0.73, "k_mesh": [6, 2, 1], "largest_force_eV_per_angstrom": 0.026, "relaxation_settled": true, "thickest_mixed_layer_angstrom": 0.0, "contact_atoms": 62, "contact_atoms_over_3.6_angstrom_from_the_semiconductors": 46, "structure_from_the_learned_potential": {"lattice_angstrom": [[0.0, 5.44, 0.0], [-11.539, 0.0, 0.0], [-4.243, -0.018, 39.923]], "species": ["Zn", "Zn", "Zn", "Zn", "Zn", "Zn", "Zn", "Zn", "Zn", "Zn", "Zn", "Zn", "Zn", "Sc", "Zn", "Sc", "Zn", "Zn", "Zn", "Sc", "Si", "Si", "Si", "Si", "Si", "Si", "Si", "Si", "Si", "Si", "Si", "Si", "Si", "Si", "Si", "Si", "Si", "Si", "Si", "Si", "Si", "Si", "Si", "Si", "Si", "Si", "Si", "Si", "Si", "Si", "Si", "Si", "Si", "Si", "Si", "Si", "Si", "Si", "Si", "Si", "Si", "Si", "Si", "Si", "Si", "Si", "Si", "Si", "Si", "Si", "Si", "Si", "Si", "Si", "Si", "Si", "Si", "Si", "Si", "Si", "Si", "Si", "Si", "Si", "Si", "Si", "Si", "Si", "Si", "Si", "Si", "Si", "Si", "Si", "Si", "Si", "Si", "Si", "Sc", "Zn", "Zn", "Zn", "Sc", "Zn", "Sc", "Zn", "Zn", "Zn", "Zn", "Zn", "Zn", "Zn", "Zn", "Zn", "Zn", "Zn", "Zn", "Zn", "Zn", "Zn", "Zn", "Zn", "Zn", "Zn", "Zn", "Zn", "Zn", "Zn", "Sc", "Sc", "Zn", "Zn", "Zn", "Zn", "Zn", "Zn", "Zn", "Zn", "Zn", "Zn"], "cartesian_positions_angstrom": [[-5.499, 1.813, -16.971], [-5.639, 4.498, -16.912], [-11.342, 1.729, -16.884], [-11.222, 4.455, -16.834], [-7.593, 0.628, -15.972], [-1.843, 3.196, -15.957], [-3.607, 0.413, -15.967], [-9.264, 2.99, -15.935], [-1.168, 0.349, -15.306], [-4.299, 3.16, -15.186], [-6.749, 3.07, -15.142], [-10.201, 0.434, -14.894], [-8.263, 4.583, -13.993], [-11.328, 3.113, -13.944], [-2.708, 1.83, -13.854], [-5.594, 0.408, -13.825], [-2.844, 4.641, -13.759], [-8.394, 1.873, -13.729], [-0.708, 0.539, -12.899], [-9.664, 0.166, -11.918], [-5.706, 2.494, -11.789], [-3.883, 4.037, -11.644], [-7.484, 4.063, -11.625], [-9.55, 2.817, -11.607], [-1.936, 2.568, -11.587], [-0.161, 4.063, -11.375], [-5.724, 1.398, -9.691], [-7.632, 0.031, -9.675], [-3.865, 5.382, -9.678], [-1.961, 1.316, -9.601], [-9.584, 1.436, -9.583], [-11.535, 0.038, -9.517], [-7.667, 4.105, -7.731], [-5.758, 2.716, -7.732], [-1.938, 2.72, -7.701], [-3.851, 4.089, -7.71], [-9.591, 2.756, -7.653], [0.004, 4.068, -7.647], [-1.928, 1.364, -5.772], [-9.6, 1.35, -5.762], [-5.765, 1.374, -5.787], [-0.001, 0.011, -5.752], [-7.676, -0.001, -5.78], [-3.85, 0.002, -5.777], [0.0, 4.08, -3.846], [-7.693, 4.08, -3.846], [-3.846, 4.08, -3.846], [-9.616, 2.72, -3.846], [-5.77, 2.72, -3.846], [-1.923, 2.72, -3.846], [-9.616, 1.36, -1.923], [-5.77, 1.36, -1.923], [-1.923, 1.36, -1.923], [-7.693, 0.0, -1.923], [-3.846, 0.0, -1.923], [0.0, 0.0, -1.923], [-7.693, 4.08, 0.0], [-3.846, 4.08, 0.0], [0.0, 4.08, 0.0], [-5.77, 2.72, 0.0], [-1.923, 2.72, 0.0], [-9.616, 2.72, 0.0], [-5.77, 1.36, 1.923], [-1.923, 1.36, 1.923], [-9.616, 1.36, 1.923], [-3.846, 0.0, 1.923], [0.0, 0.0, 1.923], [-7.693, 0.0, 1.923], [-3.846, 4.08, 3.846], [0.0, 4.08, 3.846], [-7.693, 4.08, 3.846], [-1.923, 2.72, 3.846], [-9.616, 2.72, 3.846], [-5.77, 2.72, 3.846], [-1.918, 1.358, 5.77], [-9.618, 1.367, 5.784], [-5.784, 1.344, 5.761], [0.003, -0.004, 5.78], [-7.709, -0.008, 5.783], [-3.847, 0.005, 5.755], [-3.851, 4.056, 7.647], [-5.796, 2.745, 7.654], [-11.531, 4.075, 7.708], [-1.91, 2.709, 7.7], [-9.627, 2.702, 7.733], [-7.719, 4.094, 7.734], [-3.854, 0.025, 9.518], [-5.803, 1.423, 9.583], [-1.886, 1.296, 9.592], [-11.522, 5.364, 9.676], [-7.752, 0.013, 9.684], [-9.661, 1.378, 9.693], [-3.684, 4.034, 11.369], [-1.913, 2.537, 11.579], [-5.832, 2.802, 11.609], [-7.897, 4.044, 11.633], [-11.509, 4.01, 11.637], [-9.681, 2.478, 11.788], [-5.711, 0.15, 11.92], [-3.116, 0.505, 12.903], [-6.95, 1.86, 13.741], [-0.958, 4.647, 13.755], [-9.753, 0.408, 13.834], [-1.12, 1.831, 13.854], [-4.021, 3.098, 13.947], [-7.099, 4.567, 13.995], [-5.152, 0.412, 14.894], [-8.602, 3.048, 15.151], [-11.054, 3.147, 15.186], [-2.646, 0.325, 15.306], [-6.084, 2.975, 15.935], [-0.204, 0.392, 15.962], [-1.97, 3.182, 15.962], [-7.76, 0.601, 15.976], [-4.136, 4.442, 16.841], [-4.007, 1.713, 16.886], [-9.716, 4.473, 16.927], [-9.856, 1.792, 16.969], [-7.742, 2.992, 17.832], [-1.978, 0.257, 17.811], [-0.3, 3.182, 17.842], [-6.061, 0.42, 17.819], [-5.265, 3.067, 18.643], [-11.026, 0.344, 18.666], [-2.794, 3.142, 18.621], [-8.537, 0.43, 18.654], [-1.176, 1.726, 19.898], [-6.914, 4.445, 19.92], [-4.024, 0.378, 19.962], [-9.794, 3.104, 19.963], [-6.885, 1.728, 20.03], [-1.14, 4.445, 20.004], [-5.264, 3.139, 21.307], [-11.061, 0.429, 21.276], [-2.791, 3.068, 21.284], [-8.571, 0.337, 21.261], [-6.074, 0.26, 22.11], [-0.311, 2.997, 22.089], [-1.995, 0.404, 22.108], [-7.757, 3.186, 22.086]]}, "structure_relaxed_in_r2scan": {"lattice_angstrom": [[0.0, 5.44, 0.0], [-11.539, 0.0, 0.0], [-4.236, -0.033, 39.979]], "species": ["Zn", "Zn", "Zn", "Zn", "Zn", "Zn", "Zn", "Zn", "Zn", "Zn", "Zn", "Zn", "Zn", "Sc", "Zn", "Sc", "Zn", "Zn", "Zn", "Sc", "Si", "Si", "Si", "Si", "Si", "Si", "Si", "Si", "Si", "Si", "Si", "Si", "Si", "Si", "Si", "Si", "Si", "Si", "Si", "Si", "Si", "Si", "Si", "Si", "Si", "Si", "Si", "Si", "Si", "Si", "Si", "Si", "Si", "Si", "Si", "Si", "Si", "Si", "Si", "Si", "Si", "Si", "Si", "Si", "Si", "Si", "Si", "Si", "Si", "Si", "Si", "Si", "Si", "Si", "Si", "Si", "Si", "Si", "Si", "Si", "Si", "Si", "Si", "Si", "Si", "Si", "Si", "Si", "Si", "Si", "Si", "Si", "Si", "Si", "Si", "Si", "Si", "Si", "Sc", "Zn", "Zn", "Zn", "Sc", "Zn", "Sc", "Zn", "Zn", "Zn", "Zn", "Zn", "Zn", "Zn", "Zn", "Zn", "Zn", "Zn", "Zn", "Zn", "Zn", "Zn", "Zn", "Zn", "Zn", "Zn", "Zn", "Zn", "Zn", "Zn", "Sc", "Sc", "Zn", "Zn", "Zn", "Zn", "Zn", "Zn", "Zn", "Zn", "Zn", "Zn"], "cartesian_positions_angstrom": [[-5.515, 1.802, -16.972], [-5.64, 4.482, -16.981], [-11.352, 1.727, -16.931], [-11.214, 4.458, -16.835], [-7.619, 0.557, -15.998], [-1.841, 3.148, -15.972], [-3.617, 0.376, -15.993], [-9.283, 2.934, -15.954], [-1.182, 0.348, -15.324], [-4.311, 3.172, -15.188], [-6.779, 3.086, -15.179], [-10.22, 0.418, -14.877], [-8.271, 4.565, -13.964], [-11.347, 3.105, -13.932], [-2.71, 1.821, -13.857], [-5.59, 0.431, -13.832], [-2.86, 4.646, -13.755], [-8.421, 1.843, -13.75], [-0.648, 0.505, -12.943], [-9.647, 0.16, -11.884], [-5.685, 2.486, -11.779], [-3.882, 4.05, -11.615], [-7.471, 4.055, -11.592], [-9.539, 2.816, -11.632], [-1.954, 2.592, -11.601], [-0.158, 4.055, -11.371], [-5.726, 1.418, -9.666], [-7.622, 0.036, -9.657], [-3.869, 5.399, -9.663], [-1.953, 1.332, -9.613], [-9.58, 1.457, -9.58], [-11.533, 0.048, -9.523], [-7.666, 4.112, -7.725], [-5.757, 2.724, -7.712], [-1.941, 2.726, -7.707], [-3.852, 4.098, -7.705], [-9.592, 2.765, -7.648], [0.0, 4.074, -7.656], [-1.927, 1.369, -5.777], [-9.603, 1.35, -5.764], [-5.766, 1.375, -5.779], [-0.002, 0.011, -5.754], [-7.677, 0.0, -5.776], [-3.848, 0.005, -5.774], [0.0, 4.08, -3.846], [-7.693, 4.08, -3.846], [-3.846, 4.08, -3.846], [-9.616, 2.72, -3.846], [-5.77, 2.72, -3.846], [-1.923, 2.72, -3.846], [-9.616, 1.36, -1.923], [-5.77, 1.36, -1.923], [-1.923, 1.36, -1.923], [-7.693, 0.0, -1.923], [-3.846, 0.0, -1.923], [0.0, 0.0, -1.923], [-7.693, 4.08, 0.0], [-3.846, 4.08, 0.0], [0.0, 4.08, 0.0], [-5.77, 2.72, 0.0], [-1.923, 2.72, 0.0], [-9.616, 2.72, 0.0], [-5.77, 1.36, 1.923], [-1.923, 1.36, 1.923], [-9.616, 1.36, 1.923], [-3.846, 0.0, 1.923], [0.0, 0.0, 1.923], [-7.693, 0.0, 1.923], [-3.846, 4.08, 3.846], [0.0, 4.08, 3.846], [-7.693, 4.08, 3.846], [-1.923, 2.72, 3.846], [-9.616, 2.72, 3.846], [-5.77, 2.72, 3.846], [-1.917, 1.364, 5.774], [-9.618, 1.371, 5.777], [-5.782, 1.346, 5.762], [0.003, 0.001, 5.775], [-7.708, -0.004, 5.777], [-3.843, 0.008, 5.754], [-3.844, 4.064, 7.653], [-5.791, 2.756, 7.648], [-11.53, 4.089, 7.702], [-1.902, 2.717, 7.705], [-9.625, 2.715, 7.712], [-7.716, 4.103, 7.724], [-3.848, 0.036, 9.519], [-5.801, 1.446, 9.578], [-1.888, 1.318, 9.607], [-11.511, 5.387, 9.661], [-7.757, 0.025, 9.657], [-9.654, 1.406, 9.664], [-3.68, 4.04, 11.364], [-1.888, 2.573, 11.595], [-5.838, 2.803, 11.632], [-7.906, 4.044, 11.592], [-11.499, 4.03, 11.607], [-9.692, 2.474, 11.777], [-5.725, 0.146, 11.88], [-3.177, 0.489, 12.932], [-6.939, 1.823, 13.75], [-0.966, 4.625, 13.748], [-9.768, 0.413, 13.823], [-1.113, 1.8, 13.848], [-4.017, 3.085, 13.924], [-7.089, 4.542, 13.962], [-5.141, 0.396, 14.87], [-8.581, 3.06, 15.172], [-11.048, 3.149, 15.176], [-2.64, 0.325, 15.311], [-6.074, 2.914, 15.946], [-0.202, 0.35, 15.98], [-1.98, 3.134, 15.959], [-7.745, 0.531, 15.99], [-4.146, 4.437, 16.828], [-4.004, 1.703, 16.917], [-9.721, 4.451, 16.972], [-9.847, 1.773, 16.959], [-7.73, 3.01, 17.848], [-1.986, 0.27, 17.828], [-0.302, 3.179, 17.845], [-6.051, 0.44, 17.852], [-5.257, 3.077, 18.661], [-11.031, 0.35, 18.675], [-2.789, 3.154, 18.622], [-8.544, 0.42, 18.682], [-1.168, 1.74, 19.913], [-6.902, 4.455, 19.944], [-4.028, 0.37, 19.98], [-9.798, 3.089, 19.98], [-6.89, 1.741, 20.05], [-1.154, 4.454, 20.017], [-5.268, 3.15, 21.342], [-11.052, 0.417, 21.282], [-2.8, 3.074, 21.302], [-8.567, 0.346, 21.287], [-6.07, 0.268, 22.134], [-0.327, 3.012, 22.116], [-2.005, 0.431, 22.11], [-7.755, 3.179, 22.118]]}}], "notes_on_the_results": {"notes": ["the search could add or remove atoms at the chemical potentials given, as if from a reservoir, and the interface energy includes what that gained; had the two crystals been their only source, with pure elements left over, the same cells would give 1.10 J/m², or less if those elements reacted in turn"]}, "run_times": ["structure search with the learned potential PET-MAD, 2 runs (140 to 190 atoms): 848 to 940 s each on 16 vCPUs (AMD EPYC).", "r²SCAN relaxation in our DFT code, 2 runs (140 to 190 atoms): 286 to 290 s each on 16 vCPUs (Intel Xeon).", "r²SCAN single point in our DFT code (190 atoms): 684 s on 16 vCPUs (AMD EPYC).", "r²SCAN single point in our DFT code (140 atoms): 97 s on 16 vCPUs (AMD EPYC)."]}